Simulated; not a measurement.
{"formula": "Cs2TeOF4", "space_group": "Cmcm", "property": "lattice thermal conductivity", "of": {"temperature_K": 300}, "method": {"name": "harmonic phonons by finite displacements in r²SCAN", "program": "Our DFT code for the forces and phonopy 4.13 for the interpolation, with our own scripts for the force constants and sums", "known_error": "In our tests of r²SCAN, 11 of 136 crystals with a measured structure had an imaginary mode, and in 7 crystals whose lowest mode was at 20i to 73i cm⁻¹, VASP's lay within 9 cm⁻¹ of it."}, "notes": ["Wavevectors q are in the reciprocal axes of the conventional cell. After ≡ comes the shortest equivalent one.", "The values leave out spin–orbit coupling.", "The remaining notes are on the crystal's structure and ground state.", "The gap of a halide in r²SCAN is typically 25 to 35% too narrow, by our tests."], "caution": "Some of these results are doubtful; see the notes after them.", "values": {"conductivity_W_per_m_K": null}, "structure": {"cell": {"a": 6.692, "b": 14.465, "c": 7.241}, "sites": [["Cs", "4c", 0, 0.0597, 0.25], ["Cs", "4c", 0, 0.741, 0.25], ["Te", "4c", 0, 0.3927, 0.25], ["O", "4c", 0, 0.2684, 0.25], ["F", "16h", 0.2242, 0.3901, 0.0507]], "relaxed_in": "r²SCAN", "starting_structure": "a measured one from the Crystallography Open Database"}, "ground_state": {"method": "r²SCAN", "program": "our DFT code", "energy_above_hull_meV_per_atom": 0, "magnetic_order": "none"}, "notes_on_the_results": {"notes": ["No conductivity was calculated, since the Boltzmann equation needs every phonon to be real.", "There are imaginary modes at 1 of the 6 wavevectors that were calculated. The lowest calculated mode is 22i cm⁻¹ at the zone-boundary point q = (1, 0, 0) ≡ (0, 1, 0). It has 47% of its kinetic energy on Cs, 37% on F and 15% on O. O moves furthest. So the crystal would probably distort at 0 K, unless zero-point motion prevents it. Heat can make such a structure stable, which harmonic phonons can't show."]}, "run_times": {"this_property": ["Our DFT code, r²SCAN single point, 15 runs (16 atoms, 48 k-points): 24 to 37 s each on 4 vCPUs (AMD EPYC), summing to 8.1 min.", "Our DFT code, r²SCAN single point, 47 runs (32 atoms, 24 k-points): 13 to 26 s each on 16 vCPUs (AMD EPYC), summing to 14 min.", "Our DFT code, r²SCAN DFPT permittivity and Born charges with their ground state (16 atoms, 36 k-points, further k-points of its own for the field's response): 13 s on 16 vCPUs (AMD EPYC).", "phonopy, phonon spectrum and thermal properties from given force constants (16 atoms): 4 s on 4 vCPUs (AMD EPYC).", "phonopy, phonon density of states from given force constants (16 atoms): 3 s on 4 vCPUs (AMD EPYC).", "Together these used 4.3 vCPU-hours."]}}